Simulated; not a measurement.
{"formula": "KCu2TcCl8", "space_group": "P-1", "property": "relaxed structure and formation energy", "method": {"name": "r²SCAN+rVV10", "program": "dft"}, "notes": ["A learned potential took the relaxation's first steps, and DFT finished it. No distortion of lower symmetry was looked for, except any that an order of spins or orbitals brings, so the crystal may be unstable against one.", "The hull is built from a list of measured and predicted phases of these elements, in the same method. Most of those were relaxed by a learned potential and then loosely by DFT, which in a few left the potential's cell as it was.", "In our tests the cohesive energies of 22 transition metals missed by 0.4 eV per atom on average, and a compound carries its elements' errors in proportion.", "The density takes Tc's mass number as 98.", "A label such as Cl1 counts that element's sites, in the structure's order.", "The formation energy is relative to bcc K, fcc Cu, hcp Tc and Cl₂ molecules.", "Our list of phases has no other structure of this formula, so none was compared.", "r²SCAN binds monovalent Cu in halides too weakly against divalent Cu and the metal, by 0.3 to 0.5 eV for each Cu atom in our tests against measurement. So it makes the real CuCl, CuBr and CuI unstable, and halides with less Cu too stable.", "Technetium has no stable isotope, so this crystal is radioactive.", "Its gap is called direct or indirect in the zone of the magnetic cell, which is twice as large as the crystal's primitive cell and folds its bands.", "Without a U, the gap in r²SCAN+rVV10 of a compound with moments on an open d shell can be several times too narrow.", "r²SCAN+rVV10 can choose the wrong magnetic order, or give one to a crystal that really has none."], "structure": {"cell": {"a": 5.98, "b": 6.45, "c": 8.125, "alpha": 72.09, "beta": 81.18, "gamma": 83.93}, "sites": [["K", "1a", 0, 0, 0], ["Cu", "2i", 0.4879, 0.5163, 0.8116], ["Tc", "1g", 0, 0.5, 0.5], ["Cl", "2i", 0.0901, 0.5114, 0.7739], ["Cl", "2i", 0.1619, 0.8323, 0.3618], ["Cl", "2i", 0.352, 0.3036, 0.4558], ["Cl", "2i", 0.5005, 0.7714, 0.9539]], "relaxed_in": "r²SCAN+rVV10", "before_relaxation": {"source": "a calculated one from the Alexandria database", "space_group": "P-1", "cell": {"a": 6.162, "b": 6.862, "c": 8.392, "alpha": 70.81, "beta": 82.7, "gamma": 84.98}, "sites": [["K", "1a", 0, 0, 0], ["Cu", "2i", 0.4858, 0.521, 0.8155], ["Tc", "1g", 0, 0.5, 0.5], ["Cl", "2i", 0.1114, 0.4893, 0.767], ["Cl", "2i", 0.1545, 0.8208, 0.3685], ["Cl", "2i", 0.3374, 0.3224, 0.4419], ["Cl", "2i", 0.4857, 0.7616, 0.9558]]}}, "values": {"formation_energy_eV_per_atom": -1.139, "energy_above_hull_meV_per_atom": 37, "cohesive_energy_eV_per_atom": 3.33, "band_gap_eV": 0.39, "gap_is_direct": false, "least_direct_gap_eV": 0.4, "density_g_per_cm3": 3.09, "volume_Å3_per_atom": 24.51, "magnetic_order": "antiferromagnetic", "kind_of_order_is_decided_in_this_method": true, "net_moment_μB_per_formula_unit": 0.0, "dimensions_of_bonding": 3, "is_polar": false, "nearest_neighbours_Å": {"Cu–Cl": 2.22, "Tc–Cl": 2.33, "K–Cl": 3.07}, "neighbours": {"K": "8 Cl at 3.07 to 3.58 Å [2 more Cl at 4.06 Å]", "Cu": "4 Cl at 2.22 to 2.45 Å [CuCl₄, with angles of 96 to 148°]", "Tc": "6 Cl (2 at 2.33, 2 at 2.38 and 2 at 2.39 Å) [TcCl₆ octahedron]", "Cl1": "1 Tc at 2.39 Å, 1 Cu at 2.45 Å (Tc–Cl–Cu 119°) and 1 K at 3.30 Å", "Cl2": "1 Tc at 2.33 Å and 1 K at 3.07 Å", "Cl3": "1 Cu at 2.24 Å and 1 Tc at 2.38 Å (Cu–Cl–Tc 105°)", "Cl4": "2 Cu at 2.22 and 2.30 Å (84° apart) and 2 K at 3.21 and 3.58 Å"}, "shortest_distances_of_other_pairs_Å": {"Cu–Cu": 3.03, "Cu–Tc": 3.68}, "lowest_mixture_of_other_formulas": [{"formula": "Cu2TcCl6", "space_group": "R-3", "share_of_atoms": 0.375, "formation_energy_eV_per_atom": -0.891, "structure_is_from": "our own calculations"}, {"formula": "K2TcCl6", "space_group": "Fm-3m", "share_of_atoms": 0.375, "formation_energy_eV_per_atom": -1.712, "structure_is_from": "the Materials Project"}, {"formula": "CuCl2", "space_group": "C2/m", "share_of_atoms": 0.25, "formation_energy_eV_per_atom": -0.804, "structure_is_from": "the Materials Project"}], "energy_above_that_mixture_meV_per_atom": 37}, "notes_on_the_results": {"notes": ["Through its 4 Cl, Cu shares an edge with 1 Cu, and corners with 2 Tc. Through its 6 Cl, Tc shares corners with 4 Cu. That count leaves out K."], "on_the_method": {"known_error": "On compounds with a large volume per atom in our tests, it missed measured formation enthalpies by 0.06 eV per atom and volumes by 1.7% on average. Its competing phases and elements may have used any of our builds. Put on one zero, their energies agreed within 0.13 meV per atom in nine of ten, but about one magnetic run in fifty ended in another state."}}, "run_times": {"relaxation_and_ground_state": ["The learned potential PET-MAD, first guess at the structure, which DFT may not use (12 atoms): 12 s on 4 vCPUs (Intel Xeon).", "r²SCAN+rVV10 single point, 27 runs: from 4 s (12 atoms, 36 k-points, spin-polarised) to 3.4 min (24 atoms, 180 k-points, spin-polarised) on 16 vCPUs, summing to 13 min.", "r²SCAN+rVV10 relaxation, 2 runs (12 atoms, spin-polarised): 19 s (72 k-points, 6 steps) and 35 s (360 k-points, 4 steps) on 16 vCPUs (AMD EPYC).", "r²SCAN+rVV10 single point (12 atoms, 100 k-points, spin-polarised, light settings): 97 s on 16 vCPUs (AMD EPYC).", "r²SCAN+rVV10 single point with band energies, 3 runs (24 atoms, 180 k-points, spin-polarised): from 3.6 min (bands at 30 k-points) to 4.5 min (bands at 156 k-points) on 16 vCPUs (Intel Xeon), summing to 12 min.", "Together these used 7.3 vCPU-hours."]}}